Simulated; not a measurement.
{"formula": "Li3TiPt4", "space_group": "I4/mmm", "property": "plasma frequency and Fermi velocity", "method": {"name": "r²SCAN", "program": "The DFT code and BoltzTraP2 26.3.1", "known_error": "In our tests on 28 metals, its plasma frequencies missed the measured ones by 13% in the median and were mostly too high, most of all in the magnets Fe and FeSn, at 1.7 and 2.6 times the measured."}, "notes": ["BoltzTraP2 interpolated the bands from 1183 irreducible k-points. The sums over the Fermi surface are at 300 K, without spin–orbit coupling. The plasma frequency is Drude's, unscreened. All electrons are taken to have one mean free path λ, which isn't calculated. Correlations that make electrons heavier are left out."], "values": {"plasma_frequency_eV": 5.42, "rms_fermi_velocity_1e5_m_per_s": 8.06, "resistivity_times_mean_free_path_1e-16_ohm_m2": 14.1, "lowest_plasma_frequency_eV": 5.12, "highest_plasma_frequency_eV": 5.97, "resistivity_times_mean_free_path_along_best_axis_1e-16_ohm_m2": 11.8, "resistivity_times_mean_free_path_along_worst_axis_1e-16_ohm_m2": 15.5}, "structure": {"cell": {"a": 4.221, "c": 11.954}, "sites": [["Li", "2a", 0, 0, 0], ["Li", "4e", 0, 0, 0.2453], ["Ti", "2b", 0, 0, 0.5], ["Pt", "8g", 0, 0.5, 0.1278]], "relaxed_in": "r²SCAN", "starting_structure": "a calculated one from the Alexandria database"}, "ground_state": {"method": "r²SCAN", "program": "dft", "energy_above_hull_meV_per_atom": 13, "magnetic_order": "none"}, "notes_on_the_results": {"notes": ["The plasma frequency is 5.12 eV in the ab plane and 5.97 along c, with a root mean square of 5.42. On their own k-mesh, these sums have 0.23 states per eV and atom at the Fermi level.", "The resistivity times λ is 15.5 × 10⁻¹⁶ Ω m² in the ab plane and 11.8 along c, with a harmonic mean of 14.1."]}, "run_times": {"this_property": ["r²SCAN single point with band energies, 2 runs (8 atoms, 400 k-points): 9 s (bands at 87 k-points) and 16 s (bands at 180 k-points) on 4 vCPUs (Intel Xeon).", "r²SCAN single point with band energies, 5 runs (8 atoms, 400 k-points): from 11 s (bands at 525 k-points) to 16 s (bands at 320 k-points) on 16 vCPUs (Intel Xeon), summing to 69 s.", "BoltzTraP2, band interpolation and Boltzmann transport, 4 runs (8 atoms, 6 bands): from 12 s (180 irreducible k-points) to 18 s (1,183 irreducible k-points) on 4 vCPUs (AMD EPYC), summing to 58 s.", "Together these used 24 vCPU-minutes."]}}